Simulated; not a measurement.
{"formula": "YbCoH3", "space_group": "Pm-3m", "property": "band gap", "method": {"name": "HSE06, without phonons or spin–orbit coupling", "program": "dft", "known_error": "In our tests on 44 magnetic insulators of 3d metals, HSE06 missed the measured gap, mostly an edge of absorption, by 0.7 eV on average, and was usually too wide."}, "notes": ["Whether the gap is direct is judged in the zone of the magnetic cell, which is twice as large as the crystal's primitive cell and folds its bands.", "HSE06 can open a false gap in a magnetic chalcogenide, pnictide or intermetallic compound of V, Cr, Fe, Co or Ni that is really a metal, or make a real gap far too wide: in one of our tests three times the measured one.", "Excitations within a partly filled d shell can absorb light far below this gap.", "HSE06 with spin–orbit coupling isn't set up here for magnets.", "Spin–orbit coupling, which is left out, may change this gap.", "The remaining notes are on the crystal's structure and ground state.", "r²SCAN binds trivalent Yb too weakly, by about 0.6 eV for each Yb atom beyond its usual error, and divalent YbCl₂ by 0.4, in our tests against measurement.", "r²SCAN puts ytterbium's filled 4f states too high, so the real gap may be much wider than r²SCAN's.", "The ground state's two gaps alone don't show whether spin–orbit coupling has inverted the bands.", "r²SCAN can choose the wrong magnetic order, or give one to a crystal that really has none.", "r²SCAN puts the magnetic metals Cr, Fe and Co too low in energy beside many of their compounds, so this crystal's energy above the hull may be too high."], "values": {"band_gap_eV": 2.69, "gap_type": "direct", "least_direct_gap_eV": 2.69, "band_gap_with_spin_orbit_eV": null}, "structure": {"cell": {"a": 3.506}, "sites": [["Yb", "1a", 0, 0, 0], ["Co", "1b", 0.5, 0.5, 0.5], ["H", "3c", 0, 0.5, 0.5]], "relaxed_in": "r²SCAN", "starting_structure": "a guess, made by putting other elements into a known structure and scaling its cell"}, "ground_state": {"method": "r²SCAN", "program": "dft", "energy_above_hull_meV_per_atom": 2, "band_gap_eV": 0.3, "band_gap_with_spin_orbit_eV": 0.09, "magnetic_order": "antiferromagnetic"}, "run_times": {"this_property": ["HSE06 single point with band energies (10 atoms, 5×5×5 k-mesh, bands at 4 k-points, spin-polarised): 50 s on 16 vCPUs (AMD EPYC)."]}}